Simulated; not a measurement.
{"formula": "CsGaGeSe3", "space_group": "Cmcm", "property": "effective masses", "method": {"name": "r²SCAN+rVV10 without spin–orbit coupling or phonons, as the bare bands' conductivity masses, averaged over each edge's carriers at 300 K", "program": "The DFT code and BoltzTraP2 26.3.1", "known_error": "In our tests against HSE06 with spin–orbit coupling, r²SCAN's mean masses were 8% off for the electrons of 12 semiconductors and 13% off for the holes of nine, which were mostly too light."}, "notes": ["A carrier's mass is the harmonic mean over directions.", "The distance to the next band is the least at one k-point, among the states within 0.1 eV of the edge.", "Coordinates of k are in the reciprocal axes of the conventional cell."], "caution": "The crystal's structure or ground state is in some doubt; see the notes after the results.", "structure": {"cell": {"a": 4.052, "b": 15.94, "c": 10.717}, "sites": [["Cs", "4c", 0, 0.2629, 0.25], ["Ga", "4c", 0, 0.5456, 0.25], ["Ge", "4a", 0, 0, 0], ["Se", "4c", 0, 0.9517, 0.25], ["Se", "8f", 0, 0.3814, 0.5579]], "relaxed_in": "r²SCAN+rVV10", "starting_structure": "a calculated one from the Open Quantum Materials Database"}, "values": {"electron_mass_mₑ": 0.19, "electron_masses_by_direction_mₑ": {"along c": 0.076, "along a": 0.34, "along b": 8.8}, "electron_density_of_states_mass_mₑ": 0.48, "effective_density_of_conduction_states_at_300_K_per_cm3": 8.4e+18, "conduction_bottom_at": "zone-boundary point k = (0, 1, 0)", "distance_to_the_next_conduction_band_eV": 0.2, "hole_mass_mₑ": 0.32, "hole_masses_by_direction_mₑ": {"along c": 0.15, "along a": 0.55, "along b": 1.2}, "hole_density_of_states_mass_mₑ": 0.69, "effective_density_of_valence_states_at_300_K_per_cm3": 1.4e+19, "valence_top_at": "near k = (0.24, 0, 0)", "distance_to_the_next_valence_band_eV": 0.8}, "ground_state": {"method": "r²SCAN+rVV10", "program": "dft", "energy_above_hull_meV_per_atom": 83, "magnetic_order": "none"}, "notes_on_the_results": {"notes": ["The remaining notes are on the crystal's structure and ground state.", "At its size, the gap in r²SCAN+rVV10 is typically 20 to 40% too narrow, by our tests, and can be under half the real one."]}, "run_times": {"this_property": ["r²SCAN+rVV10 single point with band energies, 6 runs (12 atoms, 81 k-points): from 6 s (bands at 34 k-points) to 34 s (bands at 320 k-points) on 16 vCPUs, summing to 2.3 min.", "r²SCAN+rVV10 single point with band energies (12 atoms, 81 k-points, bands at 1 k-point): 18 s on 4 vCPUs (Intel Xeon).", "BoltzTraP2, band interpolation and Boltzmann transport (12 atoms, 3 bands, 675 irreducible k-points): 15 s on 4 vCPUs (AMD EPYC).", "Together these used 39 vCPU-minutes."]}}